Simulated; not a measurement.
{"formula": "BaAl2", "space_group": "Imma", "property": "optical response and colour of a metal", "method": {"name": "r²SCAN", "program": "dft", "known_error": "In our tests on 21 metals, its reflectance near 633 nm missed the measured one by 4 percentage points in the median, but by 19 to 28 in copper, TiN and AuAl₂, and in an earlier test by 38 in VN."}, "notes": ["The spectrum is that of independent particles, without local fields or spin–orbit coupling. The free electrons' damping isn't calculated, but taken as 0.1 eV. The transitions between bands are smeared by 0.1 eV, and their lifetimes, which would smooth peaks and dips, are left out.", "A reflectance is a flat surface's at normal incidence, and the colour is that of its mirror reflection in daylight. They and ε are means over polarisations. The film is free-standing and has that mean ε, and the sunlight is AM1.5G. The sphere is far smaller than the wavelength, and a value for a range is a mean over photon energy.", "The lowest plasmon is taken as the first energy at which ε₁ rises through zero with an ε₂ under 2, or under 5 if that zero is sharp. The strongest peak of energy loss can lie far higher. Over 8 eV ε₁ often grazes zero, so the plasmon can be many eV wide, and another zero could have counted. Its energy hasn't been tested against measurement."], "values": {"unscreened_plasma_energy_of_free_electrons_eV": 1.82, "least_unscreened_plasma_energy_over_polarisations_eV": 1.39, "polarisation_of_plasmon_and_onset": "along a", "lowest_plasmon_eV": 11.04, "interband_onset_eV": null, "reflectance_percent": {"450 nm": 61, "550 nm": 57, "633 nm": 56, "650 nm": 56}, "permittivity_at_633_nm": {"ε1": 5.0, "ε2": 27}, "interband_ε2": {"0.5 eV": 23, "0.75 eV": 19, "1 eV": 21, "1.25 eV": 30, "1.5 eV": 33, "2 eV": 27, "3 eV": 19, "5 eV": 3.4}, "colour_CIELAB": {"L*": 80, "a*": 0, "b*": -4, "C*": 4}, "sunlight_absorbed_by_an_opaque_piece_percent": 43, "daylight_through_a_10_nm_film_percent": 16, "width_of_hyperbolic_range_eV": 0.0, "absorption_of_a_small_sphere_in_water_um2_per_um3": {"400 to 700 nm": 10, "700 to 1350 nm": 3.3}, "mean_interband_ε2_from_800_to_2500_nm": 25}, "structure": {"cell": {"a": 4.961, "b": 8.424, "c": 7.815}, "sites": [["Ba", "4e", 0, 0.25, 0.0658], ["Al", "8h", 0, 0.0792, 0.6583]], "relaxed_in": "r²SCAN", "starting_structure": "a calculated one from the Alexandria database"}, "ground_state": {"method": "r²SCAN", "program": "dft", "energy_above_hull_meV_per_atom": 8, "magnetic_order": "none"}, "notes_on_the_results": {"notes": ["The free electrons' plasma energy is 1.82 eV (2.2 along a, 1.4 along b and 1.8 along c). The plasmon is given for light polarised along a, where the crystal conducts best. That polarisation's ε₁ first rises through zero at 0.46 eV, but with an ε₂ of 32 that is too damped to count as a plasmon. The lowest zero that is sharp, or has little loss, is the plasmon at 11.04 eV.", "Up to 8 eV, the mean ε₂ of the transitions between bands has a local peak of 35 at 1.4 eV. For light polarised along a, the ε₂ of the transitions between bands is already over 1 at 0.3 eV, the lowest energy that is looked at, so no onset is given. A clear window, in which it stays under 1 just above the plasmon, is looked for only where the plasmon lies under 5 eV.", "At 633 nm, depending on the polarisation, it reflects 54% along a, 58% along b and 57% along c, a contrast of 4 points.", "The absorption of a small sphere of it in water has no strong, clear peak between 0.5 and 5 eV, but rises to 150 μm² per μm³ by 5 eV. The sphere's plasmon needs ε₁ near −3.5 and a small ε₂.", "From 0.3 eV, the lowest energy that is looked at, to 0.45 eV, ε₁ is negative for one polarisation and positive for another, and that is the widest of several such stretches. But to count as hyperbolic it has to be larger in size than ε₂ in both, and no such range is 0.05 eV wide. Within that stretch it comes nearest at 0.30 eV, where ε is −17 + 64i along a, 25 + 37i along b and −3.0 + 50i along c."]}, "run_times": {"this_property": ["r²SCAN single point with independent-particle optics (6 atoms, 360 k-points, 73 bands, k·p interpolation between the k-points): 38 s on 4 vCPUs (AMD EPYC)."]}}